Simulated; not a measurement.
{"formula": "Y2PtIn8", "space_group": "P4/mmm", "property": "Bader charges", "method": {"name": "r²SCAN, with Bader's analysis of the density", "program": "our DFT code", "known_error": "In our tests on over 100 crystals, our DFT code's and VASP's mean charges of an element differed by 0.01 e in the median, and by about 0.3 e at most, in perchlorates, where our DFT code's match a calculation with all the electrons."}, "notes": ["Sites are numbered by element in the order of the structure's list, and are given only where an element's atoms differ by 0.05 e or more.", "A Bader charge is not an oxidation state: in a salt it's usually smaller, and in an alloy it also counts how the atoms share the space.", "Our own script averages the atoms' charges, and gives any maximum of the density on a bond between two like atoms of a non-metal or metalloid to those atoms.", "Electrons between the atoms, as in an electride, count as an atom's unless the density has a maximum there.", "The values leave out spin–orbit coupling."], "values": {"mean_charges_e": {"Y": 1.48, "Pt": -1.33, "In": -0.2}, "charges_of_unlike_sites_e": {"In1": -0.5, "In2": -0.48, "In3": 0.08}, "mean_basin_volumes_Å3": {"Y": 17.2, "Pt": 24.9, "In": 25.3}}, "structure": {"cell": {"a": 4.665, "c": 12.025}, "sites": [["Y", "2g", 0, 0, 0.3119], ["Pt", "1a", 0, 0, 0], ["In", "2e", 0, 0.5, 0.5], ["In", "2h", 0.5, 0.5, 0.3086], ["In", "4i", 0, 0.5, 0.1261]], "relaxed_in": "r²SCAN", "starting_structure": "a calculated one, made by putting other elements into a structure from the Materials Project or the Crystallography Open Database and relaxing it with the learned potential PET-OMat"}, "ground_state": {"method": "r²SCAN", "program": "our DFT code", "energy_above_hull_meV_per_atom": 11, "magnetic_order": "none"}, "run_times": {"this_property": ["Our DFT code, r²SCAN single point with Bader charges (11 atoms, 324 k-points): 26 s on 4 vCPUs (AMD EPYC)."]}}